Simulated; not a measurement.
{"material": "amorphous Ge₂As₃Se₅", "defect": "holes trapped by the film itself, singly and as a closed-shell pair", "method": "These results are calculated by density functional theory, in the hybrid HSE06 unless a key names another functional. The film is modelled by 6 periodic cells, with no surface, which were chosen from 10 for a low energy and a wide gap. First a learned NEP potential quenched them from the melt at about 0.5 K/ps under 0.3 GPa, and the learned PET-MAD-S 1.6 annealed those. r²SCAN then aged each by keeping whichever of over 100 local disturbances lowered it, and r²SCAN+rVV10 relaxed it to zero stress. Plain r²SCAN then relaxed its atoms once more. Each site is one cell, with the deepest trap that was found in it at each charge. A pair can lie elsewhere than a single carrier, or switch several bonds, so U needn't be one trap's. A plane-wave PAW code relaxed each charge at fixed volume and spin, first in r²SCAN (500 eV) from distorted starts and from the neighbouring charges' structures, and then in HSE06 (450 eV) from the best of those, at Γ. Spin–orbit coupling and zero-point motion are left out. Charged cells have Kumagai and Oba's correction, and vertical levels that of Gake et al., both in our own code, with the film's dielectric constants from perturbation theory in r²SCAN, at Γ in one to three of its cells.", "known_error": "The cell's size and the search weren't tested for this film. In oxides and nitrides each moved a site's level in HSE06 by about 0.2 eV, which is as large as many of these depths. A pair of carriers is seldom located here, and counts as trapped even where it isn't located.", "check_against_measurements": "Only one quantity was checked in a chalcogenide glass. In As₂Se₃, HSE06's U of a trapped electron or hole averaged −0.39 eV, with a standard deviation of 0.31 over 12 values, against −0.72 for native defects from photoconductivity. That has the right sign, but misses our bar of 0.3 eV, and the measured defects needn't be these.", "definitions": "A level is the Fermi level at which two relaxed charges are equal in energy, whatever barrier lies between them. A vertical level keeps the atoms of its first charge, and has no attraction between electron and hole. Each method's edges are its own highest filled and lowest empty levels of the same cell with nothing added. They can be tail states, and they and the film's own traps can lie on the miscoordinated atoms that a fast quench leaves. U is the level at which a charge gains an electron less that at which it loses one. A carrier counts as spread if under about half of it lies in a sphere of 15 atoms' volume. So small a cell can't hold a shallow, hydrogen-like state. A state with no unpaired electron is spin-restricted. Each method has its own state of each charge, which is the lowest that it found, except that one with a spread carrier has to be 0.7 eV lower to count. Charges that weren't tried can be lower, as the film itself can trap further carriers. A bond is any contact within 0.45 Å of the covalent radii's sum that no third atom bridges at over 80°. An atom's spin or share is that in its Voronoi cell.", "charges_tried": ["+2", "+1", "0"], "site": "2 of 6", "the_host_cells_atoms_by_number_of_bonds_in_r2scan": {"As": {"3": 30}, "Ge": {"3": 1, "4": 19}, "Se": {"1": 1, "2": 47, "3": 2}}, "structure_before_relaxing_made_from_the_r2scan_host": {"lattice_angstrom": [[13.81, -0.019, 0.047], [-0.01, 14.432, 0.053], [0.042, 0.053, 14.213]], "positions_angstrom": {"As1": [13.67, 6.12, 9.47], "As2": [0.08, 9.77, 6.85], "As3": [1.28, 7.49, 0.1], "As4": [0.54, 2.98, 11.41], "As5": [5.08, 8.11, 11.83], "As6": [4.27, 4.81, 3.06], "As7": [13.14, 7.71, 11.33], "As8": [9.89, 1.88, 6.88], "As9": [0.66, 9.5, 1.43], "As10": [5.5, 4.67, 8.43], "As11": [7.96, 1.45, 5.35], "As12": [11.55, 2.53, -0.06], "As13": [8.27, 8.21, 1.8], "As14": [3.29, 1.62, 4.09], "As15": [3.7, 7.47, 0.69], "As16": [6.43, 10.12, 12.58], "As17": [8.01, 12.76, 6.41], "As18": [6.67, 10.1, 2.63], "As19": [5.42, 2.6, 3.19], "As20": [6.57, 3.52, 5.19], "As21": [2.18, 3.86, 3.94], "As22": [13.23, 1.24, 12.87], "As23": [13.99, 10.98, 13.76], "As24": [12.54, 3.96, 10.1], "As25": [11.7, 9.03, 4.28], "As26": [4.72, 2.97, 6.78], "As27": [9.62, 13.69, 2.02], "As28": [7.0, 6.54, 12.53], "As29": [0.3, 12.23, 5.9], "As30": [2.66, 11.33, 13.35], "Ge31": [9.59, 1.56, 13.17], "Ge32": [4.14, 13.6, 1.97], "Ge33": [12.74, 5.93, 12.97], "Ge34": [11.01, 1.3, 2.06], "Ge35": [6.04, 1.03, 13.22], "Ge36": [7.58, 8.51, 9.58], "Ge37": [11.64, 6.46, 0.9], "Ge38": [11.83, 0.32, 11.09], "Ge39": [4.39, 2.61, 10.57], "Ge40": [2.45, 11.23, 8.65], "Ge41": [3.54, 11.46, 4.99], "Ge42": [12.13, 8.73, 1.8], "Ge43": [5.52, 8.1, 3.49], "Ge44": [11.14, 5.34, 6.92], "Ge45": [7.12, 9.37, 6.19], "Ge46": [11.61, 2.67, 5.29], "Ge47": [11.52, 12.14, 1.94], "Ge48": [12.54, 12.36, 9.4], "Ge49": [4.07, 13.64, 10.95], "Ge50": [10.9, 4.32, 3.69], "Se51": [6.6, 3.03, 9.82], "Se52": [11.07, 4.7, 11.8], "Se53": [4.05, 2.3, 12.91], "Se54": [13.98, 8.51, 4.86], "Se55": [2.6, 0.97, 1.86], "Se56": [8.4, 9.97, 4.3], "Se57": [12.91, 0.24, 8.96], "Se58": [7.83, 10.58, 10.72], "Se59": [6.18, 11.32, 7.09], "Se60": [9.44, 5.86, 0.54], "Se61": [11.11, 11.13, 7.95], "Se62": [6.84, 6.42, 2.45], "Se63": [2.47, 12.91, 6.98], "Se64": [10.66, 10.29, 0.73], "Se65": [10.0, 6.11, 4.95], "Se66": [11.71, 7.09, 8.4], "Se67": [1.39, 12.0, 3.84], "Se68": [9.38, 13.69, 13.85], "Se69": [5.03, 13.32, 4.13], "Se70": [4.34, 11.45, 10.06], "Se71": [9.52, 3.97, 8.01], "Se72": [8.39, 6.55, 10.62], "Se73": [9.3, 2.93, 2.61], "Se74": [9.39, 12.75, 8.38], "Se75": [12.55, 0.98, 3.92], "Se76": [0.63, 11.23, 10.15], "Se77": [3.3, 0.85, 9.38], "Se78": [5.47, 7.74, 5.83], "Se79": [11.7, 11.48, 4.26], "Se80": [2.62, 13.66, 12.85], "Se81": [6.22, 14.03, 0.94], "Se82": [3.9, 5.04, 0.7], "Se83": [1.56, 8.28, 12.02], "Se84": [6.86, 0.25, 7.19], "Se85": [3.52, 11.37, 1.39], "Se86": [2.96, 4.52, 6.11], "Se87": [13.48, 12.91, 0.85], "Se88": [9.74, 1.38, 10.82], "Se89": [0.88, 4.56, 13.15], "Se90": [11.41, 12.43, 11.47], "Se91": [5.23, 8.16, 9.48], "Se92": [7.6, 2.79, 13.51], "Se93": [13.12, 4.06, 6.51], "Se94": [6.38, 14.09, 11.36], "Se95": [12.79, 5.02, 2.43], "Se96": [8.1, 8.5, 13.51], "Se97": [2.33, 9.17, 7.5], "Se98": [3.2, 7.95, 2.98], "Se99": [8.81, 8.48, 7.57], "Se100": [3.52, 4.68, 9.85]}}, "gap_in_hse06_ev": 1.77, "gap_in_r2scan_ev": 1.28, "levels": [{"charges": "+2/+1", "above_valence_edge_in_hse06_ev": 0.58, "below_conduction_edge_in_hse06_ev": 1.19, "above_valence_edge_in_r2scan_ev": 0.14}, {"charges": "+1/0", "above_valence_edge_in_hse06_ev": 0.13, "below_conduction_edge_in_hse06_ev": 1.63, "above_valence_edge_in_r2scan_ev": -0.06}, {"charges": "+2/0", "above_valence_edge_in_hse06_ev": 0.36, "below_conduction_edge_in_hse06_ev": 1.41, "above_valence_edge_in_r2scan_ev": 0.04}], "vertical_levels": [{"from_charge": "+1", "to_charge": "+2", "above_valence_edge_in_hse06_ev": -0.39, "below_conduction_edge_in_hse06_ev": 2.16, "notes_on_hse06": ["Here it lies within the valence band."]}, {"from_charge": "+1", "to_charge": "0", "above_valence_edge_in_hse06_ev": 0.65, "below_conduction_edge_in_hse06_ev": 1.12}], "u_by_charge_in_hse06_ev": {"+1": -0.45}, "states_in_hse06": [{"charge": "+2", "unpaired_electrons": 0, "carriers": "paired, and not located", "lowest_of_the_charges_tried_at_fermi_levels": "below 0.36 eV", "correction_included_in_hse06_ev": 0.49, "other_minima": [{"uncorrected_energy_over_this_in_hse06_ev": 0.25, "unpaired_electrons": 0}], "unpaired_electrons_tried_in_either_method": [0], "starts": {"HSE06": 2, "r²SCAN": 13}, "largest_force_ev_per_angstrom": 0.029, "relaxed_positions_of_atoms_that_moved_over_0.15_angstrom": {"As2": [-0.17, 9.82, 6.82], "As3": [1.12, 7.45, 0.17], "As5": [5.14, 7.95, 11.66], "As8": [10.01, 1.81, 6.73], "As11": [8.04, 1.5, 5.23], "As13": [8.46, 7.94, 1.57], "As14": [3.79, 1.43, 4.06], "As15": [3.53, 7.36, 0.72], "As16": [6.3, 10.05, 12.43], "As17": [8.28, 12.94, 6.61], "As18": [6.33, 10.66, 2.59], "As19": [5.65, 2.76, 3.07], "As21": [2.36, 3.44, 4.05], "As25": [11.51, 8.98, 4.21], "As26": [4.92, 2.86, 6.81], "As28": [7.17, 6.56, 12.31], "As29": [0.05, 12.14, 5.71], "As30": [2.52, 11.27, 13.11], "Ge32": [4.18, 13.32, 1.77], "Ge36": [7.6, 8.6, 9.4], "Ge40": [2.23, 11.31, 8.74], "Ge41": [3.34, 11.4, 5.63], "Ge43": [5.31, 8.53, 3.42], "Ge45": [7.14, 9.66, 6.06], "Ge46": [11.77, 2.67, 5.25], "Ge48": [12.55, 12.31, 9.6], "Se51": [6.65, 3.19, 9.99], "Se54": [13.71, 8.41, 4.94], "Se55": [2.67, 0.64, 2.07], "Se56": [8.2, 10.26, 4.03], "Se57": [13.07, 0.14, 9.16], "Se58": [7.7, 10.64, 10.63], "Se59": [6.36, 11.58, 7.12], "Se60": [9.38, 5.9, 0.8], "Se61": [11.09, 11.21, 8.09], "Se62": [6.57, 6.78, 2.38], "Se63": [1.99, 13.07, 7.22], "Se67": [1.57, 11.64, 3.99], "Se69": [5.3, 12.49, 3.77], "Se70": [4.27, 11.47, 9.91], "Se71": [9.57, 3.82, 7.97], "Se72": [8.6, 6.73, 10.44], "Se74": [9.44, 12.81, 8.69], "Se75": [12.71, 1.02, 3.84], "Se76": [0.52, 10.96, 10.27], "Se78": [5.33, 8.2, 5.75], "Se82": [3.72, 4.96, 0.85], "Se83": [1.43, 8.22, 12.11], "Se84": [7.0, 0.42, 7.15], "Se85": [3.49, 11.16, 1.11], "Se86": [2.94, 4.12, 6.26], "Se89": [0.74, 4.58, 13.23], "Se90": [11.39, 12.44, 11.63], "Se91": [5.29, 8.08, 9.33], "Se96": [8.09, 8.58, 13.36], "Se97": [2.16, 9.38, 7.29], "Se99": [8.8, 8.61, 7.37]}}, {"charge": "+1", "unpaired_electrons": 1, "carriers": "bound", "correction_included_in_hse06_ev": 0.14, "atoms_with_most_spin": [{"atom": "Ge41", "spin": 0.25, "bonds": "Se at 2.40, Se at 2.45, Se at 2.52 Å"}, {"atom": "Se67", "spin": 0.17, "bonds": "As at 2.36, Ge at 2.40 Å"}, {"atom": "Se69", "spin": 0.16, "bonds": "Ge at 2.37, Ge at 2.45 Å"}, {"atom": "Se97", "spin": 0.13, "bonds": "As at 2.40, Ge at 2.40 Å"}], "unpaired_electrons_tried_in_either_method": [1], "starts": {"HSE06": 7, "r²SCAN": 8}, "largest_force_ev_per_angstrom": 0.015, "relaxed_positions_of_atoms_that_moved_over_0.15_angstrom": {"As29": [-0.07, 12.18, 5.63], "Ge40": [2.33, 11.49, 8.56], "Ge41": [3.3, 11.87, 5.28], "Se63": [2.15, 13.28, 7.03], "Se70": [4.25, 11.53, 9.94], "Se72": [8.52, 6.69, 10.59], "Se76": [0.58, 11.09, 10.06], "Se78": [5.43, 7.88, 5.77], "Se82": [3.81, 4.97, 0.8], "Se86": [2.97, 4.4, 6.22], "Se97": [2.39, 9.58, 7.11]}}, {"charge": "0", "unpaired_electrons": 0, "lowest_of_the_charges_tried_at_fermi_levels": "above 0.36 eV", "unpaired_electrons_tried_in_either_method": [0], "starts": {"HSE06": 2, "r²SCAN": 2}, "largest_force_ev_per_angstrom": 0.023, "relaxed_positions_of_atoms_that_moved_over_0.15_angstrom": {"As5": [5.12, 7.96, 11.83], "As17": [8.11, 12.78, 6.54], "Se72": [8.54, 6.67, 10.63], "Se74": [9.36, 12.63, 8.58], "Se86": [2.96, 4.37, 6.15], "Se100": [3.44, 4.56, 9.77]}}], "converged_relaxations_on_16_vcpus": {"HSE06": {"count": 11, "median_seconds": 545, "longest_seconds": 1024}, "r²SCAN": {"count": 23, "median_seconds": 85, "longest_seconds": 151}}}